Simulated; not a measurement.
{"formula": "LuOBr", "space_group": "P4/nmm", "property": "Bader charges", "method": {"name": "r²SCAN+rVV10, with Bader's analysis of the density", "program": "our DFT code", "known_error": "In our tests on over 100 crystals, our DFT code's and VASP's mean charges of an element differed by 0.01 e in the median, and by about 0.3 e at most, in perchlorates, where our DFT code's match a calculation with all the electrons."}, "notes": ["A Bader charge is not an oxidation state: in a salt it's usually smaller, and in an alloy it also counts how the atoms share the space.", "Our own script averages the atoms' charges, and gives any maximum of the density on a bond between two like atoms of a non-metal or metalloid to those atoms.", "The remaining notes are on the crystal's structure and ground state.", "A real form can lie above another if it is made at high pressure or temperature. DFT can also misrank two forms, as r²SCAN puts rutile above anatase, and hcp Co above bcc.", "The gap in r²SCAN+rVV10 is typically 20 to 30% too narrow, by our tests."], "values": {"mean_charges_e": {"Lu": 2.16, "O": -1.4, "Br": -0.76}, "mean_basin_volumes_Å3": {"Lu": 12.9, "O": 11.6, "Br": 33.6}}, "structure": {"origin_choice": 2, "cell": {"a": 3.743, "c": 8.298}, "sites": [["Lu", "2c", 0.25, 0.25, 0.1334], ["O", "2a", 0.75, 0.25, 0], ["Br", "2c", 0.25, 0.25, 0.67]], "relaxed_in": "r²SCAN+rVV10", "starting_structure": "a measured one from the Crystallography Open Database"}, "ground_state": {"method": "r²SCAN+rVV10", "program": "our DFT code", "energy_above_hull_meV_per_atom": 13, "magnetic_order": "none"}, "notes_on_the_results": {"notes": ["The remaining notes are on the crystal's structure and ground state.", "The crystal lies 13 meV per atom above another structure of this formula, one from Alexandria in space group R-3m."]}, "run_times": {"this_property": ["Our DFT code, r²SCAN+rVV10 single point with Bader charges (6 atoms, 294 k-points): 11 s on 4 vCPUs (AMD EPYC)."]}}